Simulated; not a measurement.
{"formula": "Ba(H2PO2)2", "space_group": "Ccce", "property": "band gap", "method": {"name": "HSE06, without phonons or spin–orbit coupling, but for the values that name the coupling", "program": "dft"}, "notes": ["HSE06's band edges were sought on its k-mesh, at points where the ground state's bands lie at or near their edges, and where its own levels pointed to a narrower gap. So a place that symmetry doesn't fix is usually taken from those bands, and is only rough.", "Coordinates of k are in the reciprocal axes of the conventional cell."], "values": {"band_gap_eV": 6.58, "gap_type": "indirect", "valence_top_at": "near k = (0, 0, 0.2)", "conduction_bottom_at": "zone-boundary point k = (0, 1, 0)", "least_direct_gap_eV": 6.78, "least_direct_gap_at": "zone-boundary point k = (0, 1, 0)", "band_gap_with_spin_orbit_eV": 6.58}, "structure": {"origin_choice": 2, "cell": {"a": 6.259, "b": 15.062, "c": 6.125}, "sites": [["Ba", "4a", 0, 0.25, 0.25], ["H", "16i", 0.1208, 0.0436, 0.6195], ["P", "8f", 0, 0.6021, 0.25], ["O", "16i", 0.1497, 0.1543, 0.896]], "relaxed_in": "r²SCAN+rVV10", "starting_structure": "a measured one from the Crystallography Open Database"}, "ground_state": {"method": "r²SCAN+rVV10", "program": "dft", "energy_above_hull_meV_per_atom": 53, "band_gap_eV": 5.47, "magnetic_order": "none"}, "notes_on_the_results": {"notes": ["Spin–orbit coupling doesn't change the gap in r²SCAN on this structure, and so is taken not to change HSE06's."], "on_the_method": {"known_error": "In our tests on 19 crystals other than halides to which it gave over 6 eV, HSE06 missed the measured gap, mostly an edge of absorption, by 0.65 eV on average, and was usually too narrow."}}, "run_times": {"this_property": ["HSE06 single point with band energies (22 atoms, 3×3×3 k-mesh, bands at 6 k-points): 20 s on 16 vCPUs (AMD EPYC).", "r²SCAN single point, 2 runs (22 atoms): 8 s (36 k-points) and 17 s (144 k-points) on 4 vCPUs (AMD EPYC).", "r²SCAN single point with band energies (22 atoms, 36 k-points, bands at 63 k-points): 9 s on 16 vCPUs (AMD EPYC).", "r²SCAN single point with band energies (22 atoms, 36 k-points, bands at 11 k-points): 10 s on 4 vCPUs (AMD EPYC).", "r²SCAN+SOC single point with band energies (22 atoms, 36 k-points, with a search for the band edges over many further k-points): 15 s on 16 vCPUs (AMD EPYC).", "Together these used 14 vCPU-minutes.", "Of these, the runs added for a study of the band edges with spin–orbit coupling (methods run: r²SCAN, r²SCAN+SOC) used 8.7 vCPU-minutes.", "A calculation may also rest on runs that weren't added for it."]}}